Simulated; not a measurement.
{"formula": "SrGaAs", "space_group": "Pnma", "property": "plasma frequency and Fermi velocity", "method": {"name": "r²SCAN+rVV10", "program": "The DFT code and BoltzTraP2 26.3.1", "known_error": "In our tests on 28 metals, its plasma frequencies missed the measured ones by 13% in the median and were mostly too high, most of all in the magnets Fe and FeSn, at 1.7 and 2.6 times the measured."}, "notes": ["BoltzTraP2 interpolated the bands from 15390 irreducible k-points. The sums over the Fermi surface are at 300 K, without spin–orbit coupling. The plasma frequency is Drude's, unscreened. All electrons are taken to have one mean free path λ, which isn't calculated. Correlations that make electrons heavier are left out."], "caution": "Some of these results are doubtful; see the notes after them.", "structure": {"cell": {"a": 7.474, "b": 4.648, "c": 8.845}, "sites": [["Sr", "4c", 0.1279, 0.25, 0.1651], ["Ga", "4c", 0.4917, 0.25, 0.9299], ["As", "4c", 0.1611, 0.25, 0.8203]], "relaxed_in": "r²SCAN+rVV10", "starting_structure": "a calculated one from the Alexandria database"}, "values": {"plasma_frequency_eV": 0.89, "rms_fermi_velocity_1e5_m_per_s": 4.37, "resistivity_times_mean_free_path_1e-16_ohm_m2": 296, "lowest_plasma_frequency_eV": 0.56, "highest_plasma_frequency_eV": 1.25, "resistivity_times_mean_free_path_along_best_axis_1e-16_ohm_m2": 161, "resistivity_times_mean_free_path_along_worst_axis_1e-16_ohm_m2": 681}, "ground_state": {"method": "r²SCAN+rVV10", "program": "dft", "energy_above_hull_meV_per_atom": 19, "magnetic_order": "none"}, "notes_on_the_results": {"notes": ["The plasma frequency is 1.25 eV along b, 0.72 along c and 0.56 along a, with a root mean square of 0.89. On their own k-mesh, these sums have 0.041 states per eV and atom at the Fermi level.", "The resistivity times λ is 161 × 10⁻¹⁶ Ω m² along b, 407 along c and 681 along a, with a harmonic mean of 296.", "In this method it has few carriers, whose number rests on a slight overlap of the bands, so these figures are only rough.", "The remaining notes are on the crystal's structure and ground state.", "The ground state's bands, in r²SCAN+rVV10, touch or overlap only slightly, and that functional can close a real gap."]}, "run_times": {"this_property": ["r²SCAN+rVV10 single point with band energies, 22 runs (12 atoms, 144 k-points): from 12 s (bands at 54 k-points) to 2.1 min (bands at 1,924 k-points) on 16 vCPUs (AMD EPYC), summing to 20 min.", "BoltzTraP2, band interpolation and Boltzmann transport, 5 runs (12 atoms, 5 bands): from 3 s (54 irreducible k-points) to 19 s (2,088 irreducible k-points) on 4 vCPUs (AMD EPYC), summing to 33 s.", "BoltzTraP2, band interpolation and Boltzmann transport, 2 runs (12 atoms, 5 bands): 90 s (5,643 irreducible k-points) and 16 min (15,390 irreducible k-points) on 32 vCPUs.", "Together these used 15 vCPU-hours."]}}